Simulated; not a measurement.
{"defect": "a vacancy of O", "passivant": "Cl", "place": "0.3 Å into the orthorhombic HfO₂ from interface 1, orthorhombic HfO₂(100) under amorphous SiO₂", "stack": "orthorhombic HfO₂(100) on amorphous SiO₂", "series": ["the passivants of one O vacancy (at O233, a vacancy of O) in a stack of orthorhombic HfO₂(100) on amorphous SiO₂, by the passivant", "Cl, at the vacancy that O233 leaves in a stack of orthorhombic HfO₂(100) on amorphous SiO₂, and in stacks of the same bonding, by the share of Zr among Hf and Zr"], "model": "The clean cell has 261 atoms and is 11.3 × 11.3 Å in the plane. It repeats 13 Å of orthorhombic HfO₂ and 13 Å of amorphous SiO₂, with no vacuum. The periodic stack has 13 Å of orthorhombic HfO₂(100), at its own lattice, and 13 Å of amorphous SiO₂, with two abrupt interfaces and no hydrogen. The crystal's longest axis is normal to the interfaces, so it is polarised along them, and not across them. The glass was melted and quenched between the crystal's faces, with springs to keep the crystal whole, on the learned potential NEP89, and then annealed on the learned potential PET-MAD, while a restraint kept the layers from polarising along the normal. This one was chosen from 8 that r²SCAN relaxed, by their energies, gaps, built-in fields and odd coordinations. r²SCAN aged it by keeping whichever of 210 local disturbances lowered it, and relaxed its atoms and its period. It is one model of many possible local structures.", "method": "Plane-wave PAW DFT in our DFT code, with waves that fade out about a cutoff of 510 eV and end at 561, the one k-point (¼, ¼, ¼) and 0.01 eV of Gaussian smearing. The meta-GGA r²SCAN and the screened hybrid HSE06 each relaxed all the atoms, at a fixed lattice. The learned potential PET-MAD, which knows no charge, relaxed 42 starts of the bare defect and 44 with the passivant, and proposed their forms. Rough neutral single points, and then the relaxed states' orbitals, suggested which charges could be stable with the Fermi level between about -0.6 and 6.9 eV on HSE06's scale below. No charge past ±4 was tried, nor past ±2 in a cell that differs from the clean one only by an O atom or an added H. r²SCAN relaxed the likeliest forms, and any that were built by rule, with the charge +2, +1, 0, −1 or −2 when bare and +4, +3, +2, +1, 0, −1 or −3 with the passivant. In each charge that the bare defect or the passivated one held, it also relaxed any new form among the lowest two that another learned potential found from those forms and 32 or more distortions. For the bare and the passivated defect that search had two rounds, whose starts and forms are counted together, repeats included. The second had more and other distortions, and handed up to twice as many forms to r²SCAN. In the end each charge's Gaussian was moved across the layers from the defect's centre, by its fitted dipole over that charge and by 4 Å at most. The dipole was fitted again there, and that correction is the one used unless it gave a lower energy. The forms were then ranked again. HSE06 relaxed the lowest of them, and further starts. Each charge's lowest state was then solved again with a free spin and a search for lower electronic states. A charge counts only if it stays at the defect, and its periodic images are removed by this study's own solution of Komsa and Pasquarello's model for layered dielectrics. The single points are only of the charges that HSE06 holds. So small a cell can't show a shallow level. A layer's band edges are calculated apart, in the same functional on a k-mesh, and lined up by the potential at its inner atoms. They are the bulk material's, and lack a thin layer's confinement, though a monolayer's are those of the lone sheet. A crystal's have r²SCAN's shift from spin–orbit coupling, which nothing else has, and a glass's lie in the tails of its bands. No energy has vibrations or temperature.", "known_errors": "Against 10 measured activation energies of H₂'s reaction with dangling bonds and of the H's loss, with zero-point terms, HSE06 was 0.35 eV off on average (16% of their size). That missed our marks, but beat predicting no change between like cases. The others' mean misses were: HISS 0.36 eV (17%), r²SCAN 0.39 eV (18%). At the Si and Ge of a channel, its barriers counted from H₂ in the gas were on average 0.33 eV too low (21%), and its energies to free an H atom 0.48 eV too high (18%). Some of the measured barriers count from H₂ dissolved in the oxide, which could move that first error by 0.1 eV (6%) either way. Those are all in Si, SiGe, SiC or SiO₂, and no other material's, passivant's or step's energy was checked. r²SCAN's anharmonic X–H stretches were on average 2.6% from 12 measured ones, some of them on free surfaces. That failed our check, as it did no better between like cases than predicting no change. Against 10 measured levels of dangling bonds at Si and SiC under SiO₂, HSE06 was 0.58 eV off on average (28% of the gap). That failed our check, as it did no better between like cases than predicting no change. On Si its +1/0 levels were on average 0.31 eV too low (28%), and its 0/−1 levels 0.13 eV too high (12%). On SiC those of a C adatom over a second-layer C, which may not be the measured centre, were 2.01 eV too high (62%). Against 46 measured levels of main-group defects in bulk crystals, placed in the middle of such stacks' channels, HSE06 gave a value for 43, and was 0.13 eV off on average (7% of the gap). That missed our marks, but beat predicting no change between like cases. Against 24 measured levels of transition metals placed likewise, HSE06 was 0.18 eV off on average (13% of the gap). That passed our check. Against 9 measured levels in insulators, which are less surely assigned, HSE06 gave a value for 7, and was 0.54 eV off on average (8% of the insulator's calculated gap), mostly too low. That missed our marks, but beat predicting no change between like cases. Against 36 measured valence offsets at insulators, HSE06 was 0.73 eV off on average (36% of their size), mostly too low. That missed our marks, but beat predicting no change between like cases. HSE06's isotropic hyperfine couplings were a median of 22% from 9 measured ones. That missed our marks, but beat predicting no change between like cases. This stack's HSE06 barrier for holes from orthorhombic HfO₂ into amorphous SiO₂, as a mean over its interfaces, is 0.52 eV (52%) under the median of 2 laboratories' measurements. A 4×4 k-mesh moved r²SCAN's formation energies of seven defects by up to 0.03 eV (about 1%) in a stack on Si that is 12 Å wide, and a Si vacancy's by 0.18 eV (about 5%) in one of 11 Å. The search for forms had one round unless the method says two, and it can miss a lower one, above all in a glass. After one round, a harder search put some charge over 0.1 eV lower in r²SCAN in 18 of 70 random defects, by 0.55 eV on average (19% of those formation energies) and up to 1.3. After two, a third round did so in 8 of 50 others, by 0.47 eV on average (23% of those formation energies) and up to 1.0. A state with fewer than two unpaired electrons had our DFT code's light search for lower electronic states, and its standard one lowered none of 180 such states. In 139 defects, VASP's r²SCAN levels on the same structures differed by 0.02 eV on average (0.8% of the first layer's HSE06 gap). In 73 cases drawn at random, a wider search from another seed found a passivated form over 0.1 eV lower in r²SCAN for 21, by up to 3.44 eV (74% of its binding energy). In 69 cases, VASP's r²SCAN binding energy on the same structures differed by 0.03 eV on average (0.5%).", "notes": ["In HSE06's charge +3 the passivant has left the vacancy's neighbours, and bonds only to O243. That charge's energies and levels are those of the open vacancy with the passivant beside it.", "Bare: In HSE06 these atoms have left their sites in the clean stack, by up to 1.6 Å: in charge +1, Si169. The energies and levels of such a charge include that rearrangement.", "With the passivant: In HSE06 these atoms have left their sites in the clean stack, by up to 2.1 Å: in charge +2, +1 and 0, Si169; in charge −1, Si169, O213 and O254. The energies and levels of such a charge include that rearrangement.", "With the passivant: The defect may have further levels in its own layer's wider gap, since a charge whose orbital lies in the bands of orthorhombic HfO₂ can't be kept on it here.", "With the passivant: In charge +3 it lies 1.2 Å into the amorphous SiO₂ from interface 1, orthorhombic HfO₂(100) under amorphous SiO₂."], "conventions": "Edges, levels and orbitals count from each functional's own valence edge of orthorhombic HfO₂, where that layer comes nearest to the bare defect. A built-in field makes that edge vary with depth, which moves any energy that changes the charge. A binding energy is what it takes to remove the passivant, and a reaction energy is negative where passivation gives energy off. An energy at an edge or at mid-gap has the Fermi level there in orthorhombic HfO₂, and each defect in its lowest held charge. Atoms keep their numbers in the clean stack, added ones follow those, and z runs across the layers. Each near atom is at its periodic image nearest the defect, so a bond may cross the cell's edge. An IAO charge is an atom's charge in our DFT code's intrinsic atomic orbitals.", "band_edges_eV": {"HSE06": {"orthorhombic HfO₂": {"valence": 0.0, "conduction": 6.03}, "amorphous SiO₂": {"valence": -0.56, "conduction": 6.91}}, "HISS": {"orthorhombic HfO₂": {"valence": 0.0, "conduction": 6.91}, "amorphous SiO₂": {"valence": -0.6, "conduction": 7.94}}, "TASK": {"orthorhombic HfO₂": {"valence": 0.0, "conduction": 5.81}, "amorphous SiO₂": {"valence": -0.56, "conduction": 7.94}}, "r²SCAN": {"orthorhombic HfO₂": {"valence": 0.0, "conduction": 4.89}, "amorphous SiO₂": {"conduction": 5.87}}, "G₀W₀ from HSE06, in the bulk crystal, on HSE06's scale, with no like correction to the defect's levels": {"known_error": "G₀W₀'s edges aren't shown to be better than the hybrids'. It has no vertex terms or vibrations, its gap of Si is 1.41 eV, or 26% over the 1.12 measured at room temperature, and a start from r²SCAN made seven crystals' gaps 6 to 15% narrower.", "orthorhombic HfO₂": {"valence": -0.82, "conduction": 6.08}}}, "binding_energy_eV": {"against a free Cl atom": {"with both in charge +2": {"HSE06": -0.03, "HISS": -0.09}, "with both in charge +1": {"HSE06": 3.94, "HISS": 4.15, "r²SCAN": 4.03}, "with both in charge 0": {"HSE06": 1.6, "HISS": 1.84, "r²SCAN": 1.97}, "with both in charge −1": {"HSE06": 3.05, "HISS": 3.12, "r²SCAN": 3.33}, "at the valence edge": {"HSE06": 2.24, "HISS": 2.82, "r²SCAN": 1.59}, "at mid-gap": {"HSE06": 2.28, "HISS": 2.27, "r²SCAN": 2.75}, "at the conduction edge": {"HSE06": 2.15, "HISS": 2.08, "r²SCAN": 2.78}}}, "reaction_energy_at_mid-gap_eV": {"exchanging atoms with Cl₂ molecules": {"HSE06": -0.98, "HISS": -1.07, "r²SCAN": -1.45}, "from HCl, giving off 1/2 H₂": {"HSE06": 0.0, "HISS": -0.05}}, "effect on the gap of orthorhombic HfO₂": {"bare, it has a deep level in the gap; with the passivant, it has a deep level in the gap, but in charge +3 the passivant has left the vacancy": ["HSE06", "HISS", "TASK", "r²SCAN"]}, "lowest_held_charges_as_the_Fermi_level_rises_through_that_gap": {"bare": {"HSE06": ["+2", "0", "−1", "−2"], "HISS": ["+2", "0", "−1", "−2"], "TASK": ["+2", "0", "−2"], "r²SCAN": ["+2", "0", "−1", "−2"]}, "passivated": {"HSE06": ["+3", "+1", "−1"], "HISS": ["+3", "+1", "−1"], "TASK": ["+3", "+1", "−1"], "r²SCAN": ["+3", "+1", "−1"]}}, "charge_transition_levels_eV": {"bare": {"+2/+1, which are never the lowest together in HSE06": {"HSE06": 4.67, "HISS": 5.33, "TASK": 4.37, "r²SCAN": 3.72}, "+2/0": {"HSE06": 3.76, "HISS": 4.45, "TASK": 3.37, "r²SCAN": 2.94}, "+1/0, which are never the lowest together in HSE06": {"HSE06": 2.85, "HISS": 3.57, "TASK": 2.37, "r²SCAN": 2.16}, "0/−1": {"HSE06": 5.05, "HISS": 5.74, "TASK": 4.66, "r²SCAN": 4.18}, "−1/−2": {"HSE06": 5.13, "HISS": 5.87, "TASK": 4.61, "r²SCAN": 4.34}}, "passivated": {"+3/+2, which are never the lowest together in HSE06": {"HSE06": 2.27, "HISS": 2.91, "TASK": 1.75, "r²SCAN": 1.17}, "+3/+1": {"HSE06": 1.49, "HISS": 2.0, "TASK": 0.92, "r²SCAN": 0.64}, "+2/+1, which are never the lowest together in HSE06": {"HSE06": 0.71, "HISS": 1.1, "TASK": 0.1, "r²SCAN": 0.12}, "+1/0, which are never the lowest together in HSE06": {"HSE06": 5.19, "HISS": 5.87, "TASK": 4.88, "r²SCAN": 4.22}, "+1/−1": {"HSE06": 4.4, "HISS": 5.17, "TASK": 3.92, "r²SCAN": 3.52}, "0/−1, which are never the lowest together in HSE06": {"HSE06": 3.6, "HISS": 4.46, "TASK": 2.96, "r²SCAN": 2.83}}}, "agreement_of_the_functionals": {"spread_of_the_binding_energy_at_mid-gap": "0.48 eV, or 21% of HSE06's binding energy", "all_give_the_reaction_with_the_elements_one_sign": true}, "bare_at_mid-gap_in_HSE06": [{"charge": "+2", "net_spin_moment_mu_B": 0, "atoms": [{"atom": "Si169", "bonds_angstrom": {"O254": 1.568, "O214": 1.615, "O135": 1.621, "O242": 1.695}, "bond_angles_degrees": [99.1, 102.6, 103.3, 109.1, 110.6, 128.2], "iao_charge": 1.76, "iao_charge_in_the_clean_stack": 1.78}, {"atom": "Hf46", "bonds_angstrom": {"O243": 1.918, "O121": 2.0, "O225": 2.026, "O117": 2.029, "O98": 2.252, "O103": 2.535}, "iao_charge": 1.54, "iao_charge_in_the_clean_stack": 1.56}, {"atom": "Hf44", "bonds_angstrom": {"O97": 1.979, "O250": 1.992, "O126": 2.047, "O103": 2.096, "O119": 2.212, "O242": 2.496}, "iao_charge": 1.6, "iao_charge_in_the_clean_stack": 1.58}, {"atom": "Hf45", "bonds_angstrom": {"O137": 1.911, "O127": 2.049, "O100": 2.062, "O134": 2.096, "O117": 2.1, "O101": 2.214}, "iao_charge": 1.51, "iao_charge_in_the_clean_stack": 1.51}, {"atom": "O225", "bonds_angstrom": {"Si177": 1.637, "Hf46": 2.026}, "bond_angles_degrees": [120.9], "iao_charge": -0.87, "iao_charge_in_the_clean_stack": -0.85}, {"atom": "Hf50", "bonds_angstrom": {"O127": 1.945, "O119": 1.994, "O196": 2.023, "O105": 2.094, "O214": 2.165, "O242": 2.645, "O92": 2.703}, "iao_charge": 1.58, "iao_charge_in_the_clean_stack": 1.58}, {"atom": "O135", "bonds_angstrom": {"Si169": 1.621, "Si159": 1.664}, "bond_angles_degrees": [124.4], "iao_charge": -0.9, "iao_charge_in_the_clean_stack": -0.88}], "distances_across_the_defect_angstrom": {"Si169–Hf44": 3.73, "Hf46–Hf44": 4.01, "Si169–Hf46": 4.52}, "new_bonds_angstrom": {"Hf50–O92": 2.7, "O135–Si169": 1.62}, "broken_bonds_angstrom": {"Hf45–O225": 2.94, "Hf50–O135": 2.98}, "largest_move_of_a_host_atom_angstrom": {"within 5 Å": 1.04, "beyond": 0.33}, "localised_orbitals": [{"eV": 5.7, "spin": "both", "filling": 0.0, "share_on_the_near_atoms": 0.44, "largest_shares": {"Hf44": 0.19, "Hf46": 0.06, "O103": 0.04, "Hf39": 0.04}}], "included_correction_for_periodic_images_eV": 0.15}], "passivated_in_HSE06": [{"charge": "+3", "net_spin_moment_mu_B": 0, "atoms": [{"atom": "Cl262", "bonds_angstrom": {"O243": 1.674}, "iao_charge": 0.31}, {"atom": "Hf50", "bonds_angstrom": {"O127": 1.939, "O119": 2.008, "O196": 2.031, "O105": 2.097, "O214": 2.168, "O92": 2.619, "O242": 2.684}, "iao_charge": 1.59, "iao_charge_in_the_clean_stack": 1.58}, {"atom": "O135", "bonds_angstrom": {"Si169": 1.617, "Si159": 1.661}, "bond_angles_degrees": [123.7], "iao_charge": -0.89, "iao_charge_in_the_clean_stack": -0.88}], "new_bonds_angstrom": {"Hf50–O92": 2.62, "O135–Si169": 1.62, "O243–Cl262": 1.67}, "broken_bonds_angstrom": {"Hf50–O135": 3.03}, "largest_move_of_a_host_atom_angstrom": {"within 5 Å": 1.06, "beyond": 0.89}, "localised_orbitals": [{"eV": -0.86, "spin": "both", "filling": 1.0, "share_on_the_near_atoms": 0.52, "largest_shares": {"Cl262": 0.31, "O243": 0.09}}, {"spin": "both", "filling": 1.0, "share_on_the_near_atoms": 0.73, "largest_shares": {"O243": 0.16, "O232": 0.07}}, {"eV": 4.81, "spin": "both", "filling": 0.0, "share_on_the_near_atoms": 0.81, "largest_shares": {"Cl262": 0.38, "O243": 0.2, "Hf42": 0.11}}], "included_correction_for_periodic_images_eV": 0.33}, {"charge": "+2", "net_spin_moment_mu_B": 1, "atoms": [{"atom": "Cl262", "bonds_angstrom": {"Hf46": 2.605, "Hf44": 2.623}, "bond_angles_degrees": [98.8], "iao_charge": -0.05}, {"atom": "O225", "bonds_angstrom": {"Si177": 1.685, "Hf46": 2.2, "Hf45": 2.317}, "bond_angles_degrees": [95.7, 100.3, 131.3], "iao_charge": -0.66, "iao_charge_in_the_clean_stack": -0.85}], "new_bonds_angstrom": {"Hf44–Cl262": 2.62, "Hf46–Cl262": 2.61, "O135–Si169": 1.63}, "largest_move_of_a_host_atom_angstrom": {"within 5 Å": 1.22, "beyond": 0.31}, "hirshfeld_spins": {"O225": 0.43, "Cl262": 0.38, "O134": 0.09}, "hyperfine_couplings_MHz": [{"atom": "O225", "isotope": "O-17", "isotropic": -125.2, "principal_values": [-285.7, -45.3, -44.5]}, {"atom": "Cl262", "isotope": "Cl-35", "isotropic": 78.9, "principal_values": [-0.2, 0.2, 236.8]}, {"atom": "O134", "isotope": "O-17", "isotropic": -11.7, "principal_values": [-48.1, 6.3, 6.6]}, {"atom": "Si177", "isotope": "Si-29", "isotropic": 19.3, "principal_values": [16.2, 20.7, 21.2]}], "localised_orbitals": [{"eV": 1.8, "spin": "down", "filling": 0.0, "share_on_the_near_atoms": 0.86, "largest_shares": {"O225": 0.4, "Cl262": 0.37, "O134": 0.09}}], "included_correction_for_periodic_images_eV": 0.19}, {"charge": "+1", "net_spin_moment_mu_B": 0, "atoms": [{"atom": "Cl262", "bonds_angstrom": {"Hf44": 2.491, "Hf46": 2.504}, "bond_angles_degrees": [103.4], "iao_charge": -0.24}, {"atom": "Hf50", "bonds_angstrom": {"O127": 1.943, "O119": 2.006, "O196": 2.04, "O105": 2.104, "O214": 2.164, "O242": 2.493}, "iao_charge": 1.58, "iao_charge_in_the_clean_stack": 1.58}, {"atom": "O135", "bonds_angstrom": {"Si169": 1.638, "Si159": 1.66}, "bond_angles_degrees": [122.3], "iao_charge": -0.9, "iao_charge_in_the_clean_stack": -0.88}], "new_bonds_angstrom": {"Hf44–Cl262": 2.49, "Hf46–Cl262": 2.5, "O135–Si169": 1.64}, "broken_bonds_angstrom": {"Hf50–O135": 2.85}, "largest_move_of_a_host_atom_angstrom": {"within 5 Å": 1.28, "beyond": 0.38}, "localised_orbitals": [{"eV": 0.07, "spin": "both", "filling": 1.0, "share_on_the_near_atoms": 0.59, "largest_shares": {"O225": 0.25, "Cl262": 0.23, "O134": 0.12, "O137": 0.05}}], "included_correction_for_periodic_images_eV": 0.03, "near_atoms_angstrom": {"Cl262": [0.07, -0.02, -0.03], "Hf46": [-1.73, -1.03, -1.46], "Hf44": [1.99, 0.2, -1.6], "O225": [-0.76, -2.48, -0.24], "O254": [-0.41, 1.71, 1.98], "Si169": [0.21, 2.65, 0.9], "O242": [1.72, 2.21, 0.3], "O214": [-0.59, 2.81, -0.5], "O103": [-0.14, -2.93], "O235": [0.15, -0.88, 2.9], "O121": [-2.38, 0.84, -1.92], "Si162": [0.6, 3.16], "O250": [3.25, -0.18, -0.1], "O126": [2.06, -1.82, -1.96], "O119": [1.42, 2.13, -2.51], "O243": [-3.22, -1.67, -0.47], "O141": [2.67, 1.14, 2.4], "Hf50": [1.06, 3.82, -1.49], "O135": [0.54, 4.21, 1.29], "O196": [2.5, 4.61, -0.29], "Si159": [2.09, 4.8, 1.33], "O127": [-0.19, 5.19, -2.08], "O105": [2.52, 4.42, -2.87]}}, {"charge": "0", "net_spin_moment_mu_B": 1, "atoms": [{"atom": "Cl262", "bonds_angstrom": {"Hf46": 2.456, "Hf44": 2.496}, "bond_angles_degrees": [103.2], "iao_charge": -0.23}, {"atom": "Si169", "bonds_angstrom": {"O254": 1.607, "O214": 1.663, "O135": 1.664}, "bond_angles_degrees": [94.6, 110.2, 114.9], "iao_charge": 1.35, "iao_charge_in_the_clean_stack": 1.78}, {"atom": "O242", "bonds_angstrom": {"Si154": 1.643, "Hf44": 2.205, "Hf50": 2.22}, "bond_angles_degrees": [104.7, 123.2, 128.3], "iao_charge": -0.87, "iao_charge_in_the_clean_stack": -0.87}], "new_bonds_angstrom": {"Hf44–Cl262": 2.5, "Hf46–Cl262": 2.46, "O135–Si169": 1.66}, "broken_bonds_angstrom": {"Si169–O242": 3.05}, "largest_move_of_a_host_atom_angstrom": {"within 5 Å": 1.88, "beyond": 0.35}, "hirshfeld_spins": {"Si169": 0.56}, "hyperfine_couplings_MHz": [{"atom": "Si169", "isotope": "Si-29", "isotropic": -1397.1, "principal_values": [-1518.9, -1337.0, -1335.5]}, {"atom": "O135", "isotope": "O-17", "isotropic": -77.7, "principal_values": [-95.0, -69.5, -68.6]}, {"atom": "O254", "isotope": "O-17", "isotropic": -58.3, "principal_values": [-83.6, -46.6, -44.9]}, {"atom": "O213", "isotope": "O-17", "isotropic": -53.6, "principal_values": [-75.5, -42.7, -42.4]}], "localised_orbitals": [{"eV": 0.45, "spin": "up", "filling": 1.0, "share_on_the_near_atoms": 0.77, "largest_shares": {"Cl262": 0.38, "O225": 0.24, "O134": 0.1}}, {"eV": 0.46, "spin": "down", "filling": 1.0, "share_on_the_near_atoms": 0.77, "largest_shares": {"Cl262": 0.39, "O225": 0.24, "O134": 0.1}}, {"eV": 2.48, "spin": "up", "filling": 1.0, "share_on_the_near_atoms": 0.69, "largest_shares": {"Si169": 0.51, "O213": 0.11, "O254": 0.09}}], "included_correction_for_periodic_images_eV": 0.0}, {"charge": "−1", "net_spin_moment_mu_B": 0, "atoms": [{"atom": "Cl262", "bonds_angstrom": {"Hf46": 2.502, "Hf44": 2.54}, "bond_angles_degrees": [101.6], "iao_charge": -0.26}, {"atom": "Hf49", "bonds_angstrom": {"O137": 1.944, "O126": 2.006, "O229": 2.039, "O132": 2.174, "O115": 2.206, "O250": 2.582}, "iao_charge": 1.62, "iao_charge_in_the_clean_stack": 1.63}, {"atom": "O205", "bonds_angstrom": {"Si187": 1.594, "Hf43": 2.132}, "bond_angles_degrees": [97.6], "iao_charge": -0.89, "iao_charge_in_the_clean_stack": -0.86}, {"atom": "Si162", "bonds_angstrom": {"O235": 1.625, "O209": 1.632, "O210": 1.647, "Si169": 2.387}, "bond_angles_degrees": [100.5, 100.6, 101.8, 107.9, 109.0, 134.9], "iao_charge": 1.39, "iao_charge_in_the_clean_stack": 1.83}, {"atom": "O254", "bonds_angstrom": {"Si165": 1.627, "Si169": 1.634}, "bond_angles_degrees": [123.3], "iao_charge": -0.9, "iao_charge_in_the_clean_stack": -0.9}, {"atom": "Si165", "bonds_angstrom": {"O213": 1.62, "O190": 1.621, "O254": 1.627, "O239": 1.637}, "bond_angles_degrees": [99.8, 101.5, 106.4, 109.6, 115.6, 124.1], "iao_charge": 1.79, "iao_charge_in_the_clean_stack": 1.79}, {"atom": "O241", "bonds_angstrom": {"Hf48": 1.901, "Hf41": 1.955}, "bond_angles_degrees": [114.4], "iao_charge": -0.68, "iao_charge_in_the_clean_stack": -0.83}, {"atom": "Si169", "bonds_angstrom": {"O254": 1.634, "O214": 1.673, "O135": 1.684, "Si162": 2.387}, "bond_angles_degrees": [88.7, 93.5, 105.6, 115.3, 120.4, 133.4], "iao_charge": 1.3, "iao_charge_in_the_clean_stack": 1.78}], "new_bonds_angstrom": {"Hf44–Cl262": 2.54, "Hf46–Cl262": 2.5, "Hf49–O250": 2.58, "O135–Si169": 1.68, "Si162–Si169": 2.39, "Si165–O254": 1.63}, "broken_bonds_angstrom": {"Hf49–O205": 3.37, "Si162–O254": 2.86, "Si165–O241": 2.89, "Si169–O242": 2.93}, "largest_move_of_a_host_atom_angstrom": {"within 5 Å": 2.15, "beyond": 1.66}, "localised_orbitals": [{"eV": 0.93, "spin": "both", "filling": 1.0, "share_on_the_near_atoms": 0.71, "largest_shares": {"Cl262": 0.26, "O225": 0.13, "Si169": 0.12, "Si162": 0.11}}], "included_correction_for_periodic_images_eV": 0.08}], "higher_forms_with_the_passivant": {"charge +3": {"r²SCAN": [{"eV_higher": 0.86, "net_spin_moment_mu_B": 0, "new_bonds_angstrom": {"Hf44–Cl262": 2.7, "O135–Si169": 1.64, "O225–Cl262": 1.73}, "broken_bonds_angstrom": {"Hf45–O225": 3.52}}, {"eV_higher": 1.2, "net_spin_moment_mu_B": 0, "new_bonds_angstrom": {"Hf44–Cl262": 3.01, "O135–Si169": 1.63, "O225–Cl262": 1.7}}]}, "charge +2": {"HSE06": [{"eV_higher": 0.04, "net_spin_moment_mu_B": 1, "new_bonds_angstrom": {"Hf44–Cl262": 2.46, "Hf46–Cl262": 2.49, "Hf48–O250": 2.78, "O135–Si169": 1.63}, "broken_bonds_angstrom": {"Hf45–O225": 3.81, "Hf46–O98": 2.85}}], "r²SCAN": [{"eV_higher": 0.04, "net_spin_moment_mu_B": 1, "new_bonds_angstrom": {"Hf44–Cl262": 2.47, "Hf46–Cl262": 2.5, "Hf48–O250": 2.72, "O135–Si169": 1.64}, "broken_bonds_angstrom": {"Hf45–O225": 3.81, "Hf46–O98": 2.95}}, {"eV_higher": 0.12, "net_spin_moment_mu_B": 1, "new_bonds_angstrom": {"Hf46–Cl262": 2.58, "Hf50–O92": 2.82, "O135–Si169": 1.64}}, {"eV_higher": 0.23, "net_spin_moment_mu_B": 1, "new_bonds_angstrom": {"Hf44–Cl262": 2.49, "Hf46–Cl262": 2.5, "O135–Si169": 1.64}}]}, "charge +1": {"r²SCAN": [{"eV_higher": 0.51, "net_spin_moment_mu_B": 0, "new_bonds_angstrom": {"Hf44–Cl262": 2.52, "Hf46–Cl262": 2.47, "O135–Si169": 1.6, "Si169–O213": 1.8}, "broken_bonds_angstrom": {"Hf49–O205": 2.97, "Hf50–O135": 2.94, "Si169–O242": 3.17}}, {"eV_higher": 0.64, "net_spin_moment_mu_B": 0, "new_bonds_angstrom": {"Hf46–Cl262": 2.4, "O135–Si169": 1.66}}]}, "charge 0": {"r²SCAN": [{"eV_higher": 0.33, "net_spin_moment_mu_B": 1, "new_bonds_angstrom": {"Hf46–Cl262": 2.42, "O135–Si169": 1.7}, "broken_bonds_angstrom": {"Si169–O242": 2.92}}, {"eV_higher": 0.57, "net_spin_moment_mu_B": 1, "new_bonds_angstrom": {"Hf44–Cl262": 2.54, "Hf46–Cl262": 2.49, "O135–Si169": 1.65}}, {"eV_higher": 1.74, "net_spin_moment_mu_B": 1, "new_bonds_angstrom": {"Hf44–Cl262": 2.99, "Hf46–Cl262": 2.65, "Hf49–O250": 2.59, "O135–Si169": 1.64, "Si162–Cl262": 2.55, "Si165–O254": 1.66}, "broken_bonds_angstrom": {"Hf49–O205": 3.39, "Si162–O254": 2.97, "Si165–O241": 2.82, "Si169–O242": 2.84}}]}, "charge −1": {"r²SCAN": [{"eV_higher": 0.25, "net_spin_moment_mu_B": 0, "new_bonds_angstrom": {"Hf44–Cl262": 2.51, "Hf46–Cl262": 2.46, "Hf49–O250": 2.59, "O135–Si169": 1.68, "Si165–Si169": 2.34}, "broken_bonds_angstrom": {"Hf49–O205": 3.58, "Si165–O241": 2.75, "Si169–O242": 3.18}}, {"eV_higher": 0.65, "net_spin_moment_mu_B": 0, "new_bonds_angstrom": {"Hf46–Cl262": 2.41, "Hf49–O250": 2.54, "O135–Si169": 1.71, "Si165–Si169": 2.36}, "broken_bonds_angstrom": {"Hf49–O205": 3.59, "Si165–O241": 2.7, "Si169–O242": 3.08}}, {"eV_higher": 2.02, "net_spin_moment_mu_B": 0, "new_bonds_angstrom": {"Hf44–Cl262": 2.6, "Hf45–O126": 2.66, "Hf46–Cl262": 2.48, "Hf48–O97": 2.62, "Hf49–O250": 2.44, "Hf50–O92": 2.72, "O135–Si169": 1.64}, "broken_bonds_angstrom": {"Hf33–O118": 2.84, "Hf44–O242": 3.12, "Hf50–O135": 3.05}}, {"eV_higher": 2.73, "net_spin_moment_mu_B": 0, "new_bonds_angstrom": {"Hf44–Hf48": 3.2, "Hf44–Cl262": 2.57, "Hf46–Cl262": 2.48, "Hf49–O250": 2.37, "Hf50–O92": 2.66, "O135–Si169": 1.63}, "broken_bonds_angstrom": {"Hf48–O241": 3.07, "Hf49–O205": 3.08, "Hf50–O135": 3.03}}]}}, "charges_tried_and_not_held_with_the_passivant": {"HSE06": {"+4": "the charge or a change of bonds went elsewhere in the stack"}, "r²SCAN": {"+4": "the charge or a change of bonds went elsewhere in the stack", "−3": "an electron lay in the stack's own empty states, wholly or in part"}}, "run_times": ["r²SCAN relaxation in our DFT code (261 atoms): 95 s on 16 vCPUs (AMD EPYC).", "search of the defect's forms with the learned potential PET-MAD, 4 runs (260 to 261 atoms): 220 to 361 s each on 16 vCPUs (AMD EPYC, Intel Xeon).", "r²SCAN single point with a search for lower states in our DFT code (261 atoms): 261 s on 16 vCPUs (AMD EPYC).", "r²SCAN rough single points on the proposed forms in our DFT code, 9 runs (260 to 261 atoms): 63 to 397 s each on 16 vCPUs (AMD EPYC, AMD EPYC 9755, Intel Xeon, Intel Xeon 6975P-C).", "r²SCAN relaxation in our DFT code, 66 runs (260 to 261 atoms): 13 to 51 s each on one H100.", "relaxations with a learned potential, and not DFT, 20 runs (260 to 261 atoms): 4 to 20 s each on one shared H100.", "r²SCAN single point with a search for lower states in our DFT code, 12 runs (260 to 261 atoms): 18 to 27 s each on one H100.", "HSE06 relaxation in our DFT code (261 atoms): 481 s on 32 vCPUs (AMD EPYC).", "HSE06 single point with a search for lower states in our DFT code (261 atoms): 63 s on one H200.", "HSE06 relaxation in our DFT code, 14 runs (260 to 261 atoms): 20 to 138 s each on one H100.", "HSE06 single point with a search for lower states in our DFT code, 10 runs (260 to 261 atoms): 53 to 64 s each on one H100.", "HISS single point with a search for lower states in our DFT code, 10 runs (260 to 261 atoms): 67 to 83 s each on one H100.", "HISS single point with a search for lower states in our DFT code (261 atoms): 75 s on one H200.", "TASK single point with a search for lower states in our DFT code, 10 runs (260 to 261 atoms): 18 to 29 s each on one H100.", "TASK single point with a search for lower states in our DFT code (261 atoms): 414 s on 16 vCPUs (AMD EPYC)."]}